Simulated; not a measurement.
{"formula": "C5H12AlN", "space_group": "P2_1/c", "property": "electric field gradients and quadrupole couplings", "method": {"name": "r²SCAN+rVV10", "program": "dft", "known_error": "In our tests on 74 crystals, 83 quadrupole couplings of various elements lay typically 10% from the measured ones, and within 25% four times in five, though small ones can be far off."}, "notes": ["The gradients are for atoms at rest. Vzz is the tensor's principal value of largest size. A coupling is the size of eQVzz/h, for the isotope's tabulated quadrupole moment Q (Stone, IAEA, INDC(NDS)-0833, 2021). A site's number counts its element's sites in the structure's order.", "Our tests had no ²H, and no ¹⁴N in a molecule. Where water or a CH₃, NH₃ or NH₄ group turns, a measured coupling is an average, and can be far smaller.", "The remaining notes are on the crystal's structure and ground state.", "In a crystal of molecules, the gap in r²SCAN+rVV10 was typically 35 to 45% narrower than by G₀W₀ in our tests."], "caution": "Some of these results are doubtful; see the notes after them.", "structure": {"cell": {"a": 8.655, "b": 5.939, "c": 12.66, "beta": 92.84}, "sites": [["N", "4e", 0.1024, 0.0231, 0.4206], ["H", "4e", 0.0611, 0.6979, 0.3586], ["H", "4e", 0.0935, 0.5936, 0.7624], ["H", "4e", 0.1576, 0.2065, 0.8201], ["H", "4e", 0.1714, 0.1441, 0.9571], ["H", "4e", 0.1537, 0.656, 0.5746], ["H", "4e", 0.2142, 0.0947, 0.6397], ["H", "4e", 0.3181, 0.6534, 0.2812], ["H", "4e", 0.338, 0.7093, 0.418], ["H", "4e", 0.3719, 0.0515, 0.2399], ["H", "4e", 0.4064, 0.1233, 0.4795], ["H", "4e", 0.4315, 0.1712, 0.8816], ["H", "4e", 0.4768, 0.0543, 0.6757], ["Al", "4e", 0.1182, 0.5803, 0.0668], ["C", "4e", 0.1319, 0.6551, 0.8414], ["C", "4e", 0.1954, 0.2274, 0.3983], ["C", "4e", 0.3022, 0.717, 0.841], ["C", "4e", 0.3677, 0.1755, 0.3993], ["C", "4e", 0.4004, -0.0102, 0.3202]], "relaxed_in": "r²SCAN+rVV10", "starting_structure": "a measured one from the Crystallography Open Database"}, "values": {"sites": {"N": {"Vzz_1e21_V_per_m2": -6.87, "asymmetry": 0.8, "isotope": "14N", "quadrupole_coupling_size_MHz": 3.4, "highest_NQR_line_MHz": 3.22}, "H1": {"Vzz_1e21_V_per_m2": 2.66, "asymmetry": 0.07, "isotope": "2H", "quadrupole_coupling_size_MHz": 0.184, "highest_NQR_line_MHz": 0.141}, "H2": {"Vzz_1e21_V_per_m2": 2.59, "asymmetry": 0.06, "isotope": "2H", "quadrupole_coupling_size_MHz": 0.179, "highest_NQR_line_MHz": 0.137}, "H3": {"Vzz_1e21_V_per_m2": 2.6, "asymmetry": 0.06, "isotope": "2H", "quadrupole_coupling_size_MHz": 0.18, "highest_NQR_line_MHz": 0.137}, "H4": {"Vzz_1e21_V_per_m2": 2.64, "asymmetry": 0.07, "isotope": "2H", "quadrupole_coupling_size_MHz": 0.182, "highest_NQR_line_MHz": 0.14}, "H5": {"Vzz_1e21_V_per_m2": 0.97, "asymmetry": 0.03, "isotope": "2H", "quadrupole_coupling_size_MHz": 0.067, "highest_NQR_line_MHz": 0.051}, "H6": {"Vzz_1e21_V_per_m2": 0.98, "asymmetry": 0.01, "isotope": "2H", "quadrupole_coupling_size_MHz": 0.068, "highest_NQR_line_MHz": 0.051}, "H7": {"Vzz_1e21_V_per_m2": 2.73, "asymmetry": 0.01, "isotope": "2H", "quadrupole_coupling_size_MHz": 0.189, "highest_NQR_line_MHz": 0.142}, "H8": {"Vzz_1e21_V_per_m2": 2.68, "asymmetry": 0.01, "isotope": "2H", "quadrupole_coupling_size_MHz": 0.185, "highest_NQR_line_MHz": 0.139}, "H9": {"Vzz_1e21_V_per_m2": 2.68, "asymmetry": 0.01, "isotope": "2H", "quadrupole_coupling_size_MHz": 0.185, "highest_NQR_line_MHz": 0.139}, "H10": {"Vzz_1e21_V_per_m2": 2.7, "asymmetry": 0.01, "isotope": "2H", "quadrupole_coupling_size_MHz": 0.186, "highest_NQR_line_MHz": 0.14}, "H11": {"Vzz_1e21_V_per_m2": 2.76, "asymmetry": 0.02, "isotope": "2H", "quadrupole_coupling_size_MHz": 0.191, "highest_NQR_line_MHz": 0.144}, "H12": {"Vzz_1e21_V_per_m2": 2.71, "asymmetry": 0.01, "isotope": "2H", "quadrupole_coupling_size_MHz": 0.187, "highest_NQR_line_MHz": 0.141}, "Al": {"Vzz_1e21_V_per_m2": -3.78, "asymmetry": 0.88, "Vzz_axis": "at 29° to the line to its nearest atom, an H", "isotope": "27Al", "quadrupole_coupling_size_MHz": 13.4, "highest_NQR_line_MHz": 3.61}, "C1": {"Vzz_1e21_V_per_m2": 2.66, "asymmetry": 0.11}, "C2": {"Vzz_1e21_V_per_m2": 2.79, "asymmetry": 0.2}, "C3": {"Vzz_1e21_V_per_m2": -0.42, "asymmetry": 0.74}, "C4": {"Vzz_1e21_V_per_m2": -0.38, "asymmetry": 0.67}, "C5": {"Vzz_1e21_V_per_m2": -0.56, "asymmetry": 0.4}}}, "ground_state": {"method": "r²SCAN+rVV10", "program": "dft", "energy_above_hull_meV_per_atom": 210, "magnetic_order": "none"}, "notes_on_the_results": {"notes": ["By Löwdin's projections, Al's p orbital along the axis of Vzz holds 0.71 electrons, and the two across it 0.39 each on average. These counts move charge from anions to cations, so they compare only between sites with like neighbours, and to about 0.03 electron. In our tests such counts followed large changes of a gradient, but not always those of about 10%.", "Where the asymmetry is near 1, Vzz's sign and axis say little.", "The remaining notes are on the crystal's structure and ground state.", "Its volume ends 6% smaller than in the measured structure from which it began. The calculation leaves out thermal and zero-point expansion."]}, "run_times": {"this_property": ["r²SCAN+rVV10 single point with electric field gradients (76 atoms, 60 k-points): 14 s on 16 vCPUs (AMD EPYC).", "r²SCAN+rVV10 single point (76 atoms, 60 k-points): 16 s on 16 vCPUs (AMD EPYC).", "Together these used 8.0 vCPU-minutes."]}}